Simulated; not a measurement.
{"formula": "LiBaGaN2", "space_group": "C2/m", "property": "band gap", "method": {"name": "HSE06, without phonons or spin–orbit coupling, but for the values that name the coupling", "program": "dft", "known_error": "In our tests on 150 semiconductors to which it gave 1 to 4 eV, HSE06 missed the measured gap by 0.3 eV on average, and was up to about 1 eV too narrow in ionic ones."}, "structure": {"cell": {"a": 10.931, "b": 3.463, "c": 7.66, "beta": 99.41}, "sites": [["Li", "4i", 0.1841, 0, 0.0461], ["Ba", "4i", 0.1567, 0, 0.6644], ["Ga", "4i", 0.4451, 0, 0.8343], ["N", "4i", 0.1189, 0, 0.2908], ["N", "4i", 0.3779, 0, 0.0703]], "relaxed_in": "r²SCAN", "starting_structure": "a calculated one from the Alexandria database"}, "values": {"band_gap_eV": 1.82, "gap_type": "direct", "valence_top_at": "Γ", "conduction_bottom_at": "Γ", "least_direct_gap_eV": 1.82, "band_gap_with_spin_orbit_eV": 1.82}, "ground_state": {"method": "r²SCAN", "program": "dft", "energy_above_hull_meV_per_atom": 53, "band_gap_eV": 1.25, "magnetic_order": "none"}, "notes_on_the_results": {"notes": ["Spin–orbit coupling doesn't change the gap in r²SCAN on this structure, and so is taken not to change HSE06's."]}, "run_times": {"this_property": ["HSE06 single point with band energies (10 atoms, 128 k-points, bands at 2 k-points): 24 s on 16 vCPUs (Intel Xeon).", "r²SCAN+SOC single point with band energies (10 atoms, 81 k-points, with a search for the band edges over many further k-points): 9 s on 16 vCPUs (Intel Xeon).", "Together these used 8.8 vCPU-minutes.", "Of these, the runs added for a study of the band edges with spin–orbit coupling (methods run: r²SCAN+SOC) used 2.4 vCPU-minutes.", "A calculation may also rest on runs that weren't added for it."]}}